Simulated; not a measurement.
{"formula": "C8H18N4O4", "space_group": "P2_1/c", "property": "orbital make-up of the electronic states", "method": {"name": "r²SCAN+rVV10, with Löwdin's projections of the states", "program": "our DFT code", "known_error": "In our tests on 61 crystals, our DFT code and VASP agreed within 0.05 eV on a centre and 1 point on a share nine times in ten, but another choice of orbitals often changes a share by 10 to 60% of itself, and typically moves a centre by 0.1 eV, or by 0.3 for an early metal's d and 0.7 for a metal's p."}, "notes": ["Our DFT code projects the states on free atoms' orbitals, made orthogonal by Löwdin's method, and our own script averages over energy, so counts and shares are approximate.", "A shell's centre is the mean energy of the middle 80% of its filled states, over all its element's atoms, and its marks are the means around their 10% and 90% points. Its count includes its share of the bonds, so a formally empty shell has one too.", "What a shell has below the lowest energy that is counted, as in the 2s bands of N, O and F, is left out, so its count can be short.", "Energies are from the valence-band top, and states are counted down to −12 eV. A shell may have gaps between its marks, so its centre is a mean and needn't be a level. Weight in a distant band can pull a mark far out, and the centre too.", "The shares of the highest filled and the lowest empty state are means over any states that are degenerate with them. Those within 0.3 eV can differ, since a flatter band nearby can outweigh that state.", "The rest of the states lies in shells that aren't named, such as most elements' outer s, or in no orbital, as between the atoms.", "The remaining notes are on the crystal's structure and ground state.", "In a crystal of molecules, the gap in r²SCAN+rVV10 was typically 35 to 45% narrower than by G₀W₀ in our tests."], "structure": {"cell": {"a": 6.172, "b": 13.269, "c": 6.88, "beta": 109.08}, "sites": [["C", "4e", 0.0348, 0.0235, 0.1122], ["C", "4e", 0.1619, 0.5206, 0.2989], ["C", "4e", 0.2411, 0.5293, 0.7635], ["C", "4e", 0.4592, 0.2032, 0.2623], ["H", "4e", 0.1143, 0.5649, 0.158], ["H", "4e", 0.1955, 0.6068, 0.785], ["H", "4e", 0.1882, 0.0575, 0.7625], ["H", "4e", 0.2827, 0.0083, 0.4123], ["H", "4e", 0.3212, 0.5506, 0.4036], ["H", "4e", 0.3919, 0.5284, 0.7148], ["H", "4e", 0.3849, 0.2242, 0.7772], ["H", "4e", 0.3795, 0.7117, 0.2677], ["H", "4e", 0.4854, 0.1583, 0.4009], ["O", "4e", 0.0128, 0.2126, 0.537], ["O", "4e", 0.314, 0.1493, 0.0843], ["N", "4e", 0.0529, 0.7026, 0.4338], ["N", "4e", 0.099, 0.1304, 0.099]], "relaxed_in": "r²SCAN+rVV10", "starting_structure": "a measured one from the Crystallography Open Database"}, "values": {"filled_shells": {"C 2p": {"electrons_per_atom": 3.0, "centre_eV": -5.02, "lower_mark_eV": -8.4, "upper_mark_eV": -3.0}, "H 1s": {"electrons_per_atom": 0.7, "centre_eV": -5.09, "lower_mark_eV": -9.5, "upper_mark_eV": -3.0}, "O 2p": {"electrons_per_atom": 4.2, "centre_eV": -4.01, "lower_mark_eV": -8.4, "upper_mark_eV": -0.2}, "N 2p": {"electrons_per_atom": 2.6, "centre_eV": -5.48, "lower_mark_eV": -9.6, "upper_mark_eV": -0.7}}, "shares_within_0.3_eV_of_the_valence_band_top_percent": {"O 2p": 64, "N 2p": 20, "C 2p": 2, "H 1s": 2, "the rest": 12}, "shares_within_0.3_eV_of_the_conduction_band_bottom_percent": {"N 2p": 64, "O 2p": 27, "C 2p": 2, "H 1s": 1, "the rest": 5}, "shares_of_the_highest_filled_state_percent": {"O 2p": 63, "N 2p": 21, "C 2p": 4, "H 1s": 1, "the rest": 11}, "shares_of_the_lowest_empty_state_percent": {"N 2p": 65, "O 2p": 26, "C 2p": 2, "H 1s": 1, "the rest": 5}}, "ground_state": {"method": "r²SCAN+rVV10", "program": "our DFT code", "energy_above_hull_meV_per_atom": 417, "magnetic_order": "none"}, "notes_on_the_results": {"notes": ["The remaining notes are on the crystal's structure and ground state.", "Its volume ends 9% smaller than in the measured structure from which it began. The calculation leaves out thermal and zero-point expansion."]}, "run_times": {"this_property": ["Our DFT code, r²SCAN+rVV10 single point with density of states (68 atoms, 60 k-points, 450-point k-mesh for the density of states): 71 s on 16 vCPUs (AMD EPYC)."]}}